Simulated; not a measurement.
{"formula": "LiCmO2", "space_group": "P2_1/c", "property": "band gap", "method": {"name": "HSE06, without phonons or spin–orbit coupling, but for the values that name the coupling", "program": "dft", "known_error": "We have no test on such magnets, and in our tests on four magnetic dioxides of actinides HSE06 missed the measured gap by 0.3 eV on average."}, "notes": ["That is with the moments along c, and is only an estimate, since a magnet's band edges may be other states in the two methods.", "The remaining notes are on the crystal's structure and ground state.", "Nearly all the compounds of Cm from which the hull is built are copies of like elements' compounds, so a missing competing phase is likelier than usual.", "r²SCAN can choose the wrong magnetic order, or give one to a crystal that really has none."], "values": {"band_gap_eV": 4.82, "gap_type": "direct", "valence_top_at": "Γ", "conduction_bottom_at": "Γ", "least_direct_gap_eV": 4.82, "band_gap_with_spin_orbit_eV": 4.36}, "structure": {"cell": {"a": 5.73, "b": 6.04, "c": 5.718, "beta": 102.6}, "sites": [["Li", "4e", 0.1638, 0.1399, 0.1802], ["Cm", "4e", 0.2991, 0.5722, 0.1969], ["O", "4e", 0.0725, 0.6332, 0.7958], ["O", "4e", 0.4115, 0.2388, 0.9827]], "relaxed_in": "r²SCAN", "starting_structure": "a guess, made by putting other elements into another crystal's structure, with its cell estimated from like compounds, by learned potentials and a fit to DFT's volumes"}, "ground_state": {"method": "r²SCAN", "program": "dft", "energy_above_hull_meV_per_atom": 0, "band_gap_eV": 3.36, "band_gap_with_spin_orbit_eV": 2.9, "magnetic_order": "antiferromagnetic"}, "notes_on_the_results": {"notes": ["The gap with spin–orbit coupling is HSE06's, less the 0.46 eV that the coupling takes from the gap in r²SCAN on this structure."]}, "run_times": {"this_property": ["HSE06 single point with band energies (16 atoms, 36 k-points, bands at 7 k-points, spin-polarised): 4.6 min on 16 vCPUs (Intel Xeon)."]}}